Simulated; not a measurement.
{"formula": "Rb2SbF5", "space_group": "Cmcm", "property": "spin–orbit splittings at the band edges", "method": {"name": "r²SCAN with spin–orbit coupling", "program": "dft", "known_error": "In our tests on 11 semiconductors with no atom heavier than tellurium, r²SCAN's split-off energies were typically 5% under the measured ones (in Carrier and Wei, arXiv:cond-mat/0403409), while its gaps are usually too narrow, and its spin splittings have had only one test against measurement (Sakano et al., arXiv:1205.3005)."}, "notes": ["The bands, and so the gap, were made self-consistent with spin–orbit coupling, with no atom moved.", "The crystal has an inversion, which with time reversal keeps every level twofold, so no band's spins are split.", "Coordinates of k are in the reciprocal axes of the conventional cell.", "The remaining notes are on the crystal's structure and ground state.", "The gap of a halide in r²SCAN is typically 25 to 35% too narrow, by our tests."], "values": {"r²SCAN_gap_without_the_coupling_eV": 5.33, "r²SCAN_gap_with_the_coupling_eV": 5.3, "valence_top_at": "Γ", "conduction_bottom_at": "near k = (0, 1, 0.21)", "valence_spin_splitting_meV": 0, "valence_spin_splitting_coefficient_α_eV_Å": 0, "conduction_spin_splitting_meV": 0, "conduction_spin_splitting_coefficient_α_eV_Å": 0}, "structure": {"cell": {"a": 6.403, "b": 13.658, "c": 6.821}, "sites": [["Rb", "4c", 0, 0.0572, 0.25], ["Rb", "4c", 0, 0.7415, 0.25], ["Sb", "4c", 0, 0.411, 0.25], ["F", "4c", 0, 0.2673, 0.25], ["F", "16h", 0.2317, 0.3829, 0.0417]], "relaxed_in": "r²SCAN", "starting_structure": "a calculated one from the Materials Cloud three-dimensional crystals database, as copied in the data set Massive Atomic Diversity"}, "ground_state": {"method": "r²SCAN", "program": "dft", "energy_above_hull_meV_per_atom": 0, "magnetic_order": "none"}, "notes_on_the_results": {"notes": ["Without the coupling, neither edge is a threefold level that lies clear of the other bands, so no split-off energy is given."]}, "run_times": {"this_property": ["r²SCAN+SOC single point with band energies (16 atoms, 36 k-points, with a search for the band edges over many further k-points): 15 s on 16 vCPUs (AMD EPYC)."]}}